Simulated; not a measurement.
{"formula": "Rh5Zn2GaB2", "space_group": "P4/mbm", "property": "optical response and colour of a metal", "method": {"name": "r²SCAN", "program": "dft", "known_error": "In our tests on 21 metals, its reflectance near 633 nm missed the measured one by 4 percentage points in the median, but by 19 to 28 in copper, TiN and AuAl₂, and in an earlier test by 38 in VN."}, "notes": ["The spectrum is that of independent particles, without local fields or spin–orbit coupling. The free electrons' damping isn't calculated, but taken as 0.1 eV. The transitions between bands are smeared by 0.1 eV, and their lifetimes, which would smooth peaks and dips, are left out.", "A reflectance is a flat surface's at normal incidence, and the colour is that of its mirror reflection in daylight. They and ε are means over polarisations. The film is free-standing and has that mean ε, and the sunlight is AM1.5G. The sphere is far smaller than the wavelength, and a value for a range is a mean over photon energy.", "The lowest plasmon is taken as the first energy at which ε₁ rises through zero with an ε₂ under 2, or under 5 if that zero is sharp. The strongest peak of energy loss can lie far higher. Over 8 eV ε₁ often grazes zero, so the plasmon can be many eV wide, and another zero could have counted. Its energy hasn't been tested against measurement."], "structure": {"cell": {"a": 9.279, "c": 2.863}, "sites": [["Rh", "2c", 0, 0.5, 0.5], ["Rh", "8j", 0.0743, 0.2131, 0.5], ["Zn", "4g", 0.1758, 0.6758, 0], ["Ga", "2a", 0, 0, 0], ["B", "4g", 0.3727, 0.8727, 0]], "relaxed_in": "r²SCAN", "starting_structure": "a calculated one from the Alexandria database"}, "values": {"unscreened_plasma_energy_of_free_electrons_eV": 4.22, "least_unscreened_plasma_energy_over_polarisations_eV": 3.24, "polarisation_of_plasmon_and_onset": "along c", "lowest_plasmon_eV": 16.83, "interband_onset_eV": null, "reflectance_percent": {"450 nm": 47, "550 nm": 47, "633 nm": 48, "650 nm": 49}, "permittivity_at_633_nm": {"ε1": 2.3, "ε2": 16}, "interband_ε2": {"0.5 eV": 62, "0.75 eV": 39, "1 eV": 28, "1.25 eV": 20, "1.5 eV": 16, "2 eV": 16, "3 eV": 12, "5 eV": 8.4}, "colour_CIELAB": {"L*": 74, "a*": 1, "b*": 0, "C*": 1}, "sunlight_absorbed_by_an_opaque_piece_percent": 44, "daylight_through_a_10_nm_film_percent": 28, "width_of_hyperbolic_range_eV": 0.0, "absorption_of_a_small_sphere_in_water_um2_per_um3": {"400 to 700 nm": 17, "700 to 1350 nm": 6.6}, "mean_interband_ε2_from_800_to_2500_nm": 30}, "ground_state": {"method": "r²SCAN", "program": "dft", "energy_above_hull_meV_per_atom": 31, "magnetic_order": "none"}, "notes_on_the_results": {"notes": ["The free electrons' plasma energy is 4.22 eV (3.2 across c and 5.7 along c). The plasmon is given for light polarised along c, where the crystal conducts best. That polarisation's ε₁ first rises through zero at 2.04 eV, but with an ε₂ of 9.5 that is too damped to count as a plasmon. The lowest zero that is sharp, or has little loss, is the plasmon at 16.83 eV.", "Up to 8 eV, the mean ε₂ of the transitions between bands has a local peak of 9.0 at 7.0 eV. For light polarised along c, the ε₂ of the transitions between bands is already over 1 at 0.3 eV, the lowest energy that is looked at, so no onset is given. A clear window, in which it stays under 1 just above the plasmon, is looked for only where the plasmon lies under 5 eV.", "At 633 nm, by axis, ε is 4.1 + 19i across c and −1.3 + 9.6i along c. Depending on the polarisation, it reflects 50% across c and 44% along c, a contrast of 6 points.", "The absorption of a small sphere of it in water has no strong, clear peak between 0.5 and 5 eV, but rises to 47 μm² per μm³ by 5 eV. The sphere's plasmon needs ε₁ near −3.5 and a small ε₂.", "From 1.41 eV to 2.04 eV, ε₁ is negative for one polarisation and positive for another, and that is the widest of several such stretches. But to count as hyperbolic it has to be larger in size than ε₂ in both, and no such range is 0.05 eV wide. Within that stretch it comes nearest at 1.88 eV, where ε is 4.2 + 19i across c and −2.6 + 9.9i along c."]}, "run_times": {"this_property": ["r²SCAN single point with independent-particle optics (20 atoms, 256 k-points, 259 bands, k·p interpolation between the k-points): 5.8 min on 4 vCPUs (Intel Xeon)."]}}